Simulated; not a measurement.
{"formula": "La8CoNiPt2", "space_group": "P2/m", "property": "orbital make-up of the electronic states", "method": {"name": "r²SCAN, with Löwdin's projections of the states", "program": "our DFT code", "known_error": "In our tests on 61 crystals, our DFT code and VASP agreed within 0.05 eV on a centre and 1 point on a share nine times in ten, but another choice of orbitals often changes a share by 10 to 60% of itself, and typically moves a centre by 0.1 eV, or by 0.3 for an early metal's d and 0.7 for a metal's p."}, "notes": ["Our DFT code projects the states on free atoms' orbitals, made orthogonal by Löwdin's method, and our own script averages over energy, so counts and shares are approximate.", "A shell's centre is the mean energy of the middle 80% of its filled states, over all its element's atoms, and its marks are the means around their 10% and 90% points. Its count includes its share of the bonds, so a formally empty shell has one too.", "Energies are from the Fermi level, and states are counted down to −12 eV, or −17 for La 5d. A shell may have gaps between its marks, so its centre is a mean and needn't be a level. Weight in a distant band can pull a mark far out, and the centre too.", "Densities of states are of both spins, and are converged to about 5%, except beside narrow peaks and in dips. Those at the Fermi level are averaged over about 0.1 eV, so beside a steep edge they take in its tail.", "The rest of the states lies in shells that aren't named, such as most elements' outer s, or in no orbital, as between the atoms. Most metals' empty p shells aren't projected on, so their neighbours' counts and shares take in part of that weight.", "The d shell of La is wide enough to take in part of the neighbours' states, so its weight in the filled states and at the Fermi level can be too high.", "The f shell of La is empty in the free atom, so its count is mixed in from other states, and its weight in the filled states and at the Fermi level depends much on the projection.", "These states are calculated without spin–orbit coupling, which would split Pt 5d.", "The remaining notes are on the crystal's structure and ground state.", "r²SCAN puts the magnetic metals Cr, Fe and Co too low in energy beside many of their compounds, so one that has been made can seem unstable, most of all where that element is among its competing phases."], "caution": "The crystal's structure or ground state is in some doubt; see the notes after the results.", "structure": {"cell": {"a": 6.256, "b": 8.778, "c": 6.919, "beta": 89.07}, "sites": [["La", "2m", 0.3791, 0, 0.7488], ["La", "2n", 0.3846, 0.5, 0.7504], ["La", "4o", 0.1144, 0.242, 0.2261], ["Co", "1a", 0, 0, 0], ["Ni", "1b", 0, 0.5, 0], ["Pt", "2l", 0.5, 0.2509, 0.5]], "relaxed_in": "r²SCAN", "starting_structure": "a calculated one from the Alexandria database"}, "values": {"filled_shells": {"La 5d": {"electrons_per_atom": 2.2, "centre_eV": -1.7, "lower_mark_eV": -4.0, "upper_mark_eV": -0.2}, "La 4f": {"electrons_per_atom": 0.2, "centre_eV": -1.88, "lower_mark_eV": -4.1, "upper_mark_eV": -0.2}, "Co 3d": {"electrons_per_atom": 7.9, "centre_eV": -1.8, "lower_mark_eV": -2.2, "upper_mark_eV": -1.3}, "Ni 3d": {"electrons_per_atom": 8.8, "centre_eV": -2.28, "lower_mark_eV": -2.5, "upper_mark_eV": -1.9}, "Pt 5d": {"electrons_per_atom": 8.8, "centre_eV": -3.98, "lower_mark_eV": -4.3, "upper_mark_eV": -3.6}}, "states_at_the_fermi_level_per_eV_per_atom": 0.77, "mean_states_per_eV_per_atom_in_ranges_from_the_fermi_level": {"−1.5 to 0 eV": 0.79, "−0.3 to 0 eV": 0.88, "0 to 0.3 eV": 0.89, "0 to 1.5 eV": 1.43}, "shares_at_the_fermi_level_percent": {"La 5d": 70, "La 4f": 7, "Co 3d": 4, "Ni 3d": 3, "Pt 5d": 2, "the rest": 15}, "states_at_the_fermi_level_per_eV_per_atom_of_its_element": {"La 5d": 0.81, "La 4f": 0.083, "Co 3d": 0.32, "Ni 3d": 0.23, "Pt 5d": 0.1}}, "ground_state": {"method": "r²SCAN", "program": "our DFT code", "energy_above_hull_meV_per_atom": 99, "magnetic_order": "ferromagnetic", "kind_of_order_is_decided_in_this_method": false}, "notes_on_the_results": {"notes": ["Within 1.5 eV of the Fermi level the density of states, per eV and atom and averaged over about 0.1 eV, is highest (1.99) at +0.65 eV. Within 1.5 eV of the Fermi level it is lowest (0.55) at −0.75 eV.", "The remaining notes are on the crystal's structure and ground state.", "The magnetic order is undecided, since a rougher run with opposed spins, which are slight within the atomic spheres, ended near or below parallel spins and wasn't followed up. DFT often gives a metal weak moments that the real one lacks, so this one's may not be real."]}, "run_times": {"this_property": ["Our DFT code, r²SCAN single point with density of states, 2 runs (12 atoms, 120 k-points, 880-point k-mesh for the density of states, spin-polarised): 5.7 to 6.4 min each on 16 vCPUs (Intel Xeon)."]}}